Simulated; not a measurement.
{"material": "amorphous Ca₀.₆Al₀.₄O₁.₂ on monolayer MoTe₂", "family": "amorphous insulators on monolayer channels", "design": {"channel": "MoTe2", "host": "Ca", "guest": "Al", "share": 0.4, "nitrogen": 0}, "what": "one cell of amorphous Ca₀.₆Al₀.₄O₁.₂", "formula": "Al22Ca33O66", "method": "Quenched from the melt with the learned potential PET-MAD, which also gave the vibrations, and relaxed with its cell in r²SCAN (our DFT code). The gap with vibrations is from one snapshot, so its difference from the gap at rest is noisy. A gap is at Γ. It passes over one filled level for every 20 anions, and up to as many empty ones that are spread over fewer than ten atoms. Our DFT code is version 0.2.0, and VASP is version 6.6.1, in our patched build r10. PET-MAD gives forces in two ways, as the gradient of its energy and by a quicker direct prediction, which needn't agree with it. This cell was quenched with the gradient, and the glasses in the method's own check against measurements with the direct forces. The optical permittivity is from r²SCAN in VASP.", "check_against_measurements": {"summary": "This method failed its check, against 20 barriers for holes by photoemission on MoS₂ and WS₂ of one or more layers. A change of insulator was 1.31 eV off (root mean square), where 0.5 was allowed and predicting no change gives 1.28. The values were 1.0 eV off, and the worst, one each of TiO₂ and ZnO, 2.5 eV. Three changes of channel on silica were 0.95 eV off, against 0.57. Six conduction edges by internal photoemission were from 0.4 eV too low to 1.4 eV too high. These figures are from before hydrogen was tethered to the anions in the melt. The channel's gap, which the barrier for electrons subtracts, is unchecked, as are the density, the permittivity and the bonds.", "properties": {}}, "caveats": ["By our own rule, a cell is partly crystallised if its cations' strongest Bragg peak is over half a perfect crystal's. Glassy ones have 0.15 to 0.4 of it, and some lie between.", "The hybrid's gaps of these glasses can miss those of real films by about 2 eV either way. Silica's is 9.9 eV against a measured 8.9 (Afanas'ev and Stesmans, 2000)."], "quench_ps": 13.8, "partly_crystallised": false, "density_g_cm3": 2.806, "optical_permittivity_zz": 2.867, "gap_ev": {"r2scan": 3.546, "hse06": 4.534, "dielectric_dependent_pbe0": 6.134, "dielectric_dependent_pbe0_with_vibrations": 6.091}, "cations": {"Al": {"anions_around": 4.0, "median_bond_angstrom": 1.764}, "Ca": {"anions_around": 5.515, "median_bond_angstrom": 2.385}}, "largest_force_left_ev_angstrom": 0.029, "structure_from_learned_potential": {"lattice_angstrom": [[12.104, 0.0, 0.0], [0.0, 12.104, 0.0], [0.0, 0.0, 12.104]], "sites_fractional": [["O", 0.7214, 0.6959, 0.2452], ["O", 0.3703, 0.7863, 0.9204], ["O", 0.3616, 0.3177, 0.2772], ["O", 0.6836, 0.0625, 0.1553], ["O", 0.0725, 0.3792, 0.0825], ["O", 0.9233, 0.491, 0.91], ["O", 0.7964, 0.8853, 0.051], ["Ca", 0.7776, 0.2124, 0.2443], ["Ca", 0.9293, 0.3785, 0.4307], ["Ca", 0.1152, 0.2005, 0.9853], ["O", 0.5627, 0.4265, 0.2862], ["O", 0.7992, 0.0881, 0.3717], ["O", 0.3592, 0.7954, 0.3071], ["O", 0.7758, 0.3055, 0.8967], ["Al", 0.2743, 0.6778, 0.3469], ["O", 0.8843, 0.8199, 0.4203], ["Ca", 0.6601, 0.1637, 0.4686], ["Al", 0.4616, 0.6855, 0.9684], ["Ca", 0.8941, 0.5995, 0.7099], ["Ca", 0.7907, 0.9259, 0.2632], ["O", 0.254, 0.3349, 0.96], ["Ca", 0.5508, 0.7553, 0.2952], ["Ca", 0.758, 0.5021, 0.2211], ["Al", 0.0043, 0.6016, 0.9541], ["Ca", 0.4389, 0.272, 0.6017], ["Ca", 0.5873, 0.28, 0.94], ["Al", 0.3177, 0.1062, 0.8182], ["Ca", 0.4038, 0.8921, 0.0997], ["O", 0.3681, 0.2373, 0.7868], ["Al", 0.2636, 0.3377, 0.8153], ["Al", 0.3809, 0.8215, 0.4518], ["Al", 0.0462, 0.054, 0.7692], ["Ca", 0.9783, 0.8639, 0.0407], ["O", 0.1702, 0.0898, 0.8395], ["Ca", 0.7782, 0.6453, 0.4272], ["Ca", 0.4938, 0.9237, 0.8442], ["Al", 0.033, 0.8035, 0.7732], ["O", 0.1867, 0.8726, 0.0713], ["O", 0.0527, 0.2504, 0.5394], ["O", 0.3233, 0.9375, 0.5075], ["Ca", 0.0829, 0.4999, 0.2483], ["O", 0.7554, 0.3579, 0.3683], ["Al", 0.9597, 0.3042, 0.128], ["O", 0.9335, 0.1922, 0.035], ["O", 0.1761, 0.7964, 0.7609], ["Al", 0.5037, 0.2986, 0.2439], ["Ca", 0.7882, 0.966, 0.7734], ["O", 0.8202, 0.9565, 0.5931], ["O", 0.7044, 0.5124, 0.0073], ["Ca", 0.1921, 0.6912, 0.0987], ["Al", 0.372, 0.0469, 0.5845], ["O", 0.3176, 0.4535, 0.7489], ["Al", 0.1381, 0.1305, 0.5356], ["Al", 0.1868, 0.4478, 0.0225], ["O", 0.3638, 0.411, 0.5072], ["O", 0.6274, 0.8935, 0.7254], ["O", 0.6033, 0.9368, 0.3324], ["O", 0.9776, 0.9088, 0.22], ["Ca", 0.3542, 0.1737, 0.0925], ["O", 0.9741, 0.703, 0.8539], ["O", 0.5085, 0.0887, 0.5574], ["Al", 0.4415, 0.5057, 0.8004], ["Ca", 0.1923, 0.3744, 0.5766], ["O", 0.1802, 0.1402, 0.1432], ["O", 0.0001, 0.6694, 0.0837], ["O", 0.9915, 0.7876, 0.6357], ["Ca", 0.9413, 0.0193, 0.4485], ["Ca", 0.2305, 0.912, 0.9016], ["Al", 0.6293, 0.4109, 0.417], ["Ca", 0.4274, 0.5048, 0.1486], ["O", 0.4585, 0.6147, 0.708], ["O", 0.3586, 0.0047, 0.7242], ["O", 0.3689, 0.0506, 0.9426], ["O", 0.7284, 0.5689, 0.7675], ["Ca", 0.6209, 0.7121, 0.6983], ["O", 0.4361, 0.0432, 0.19], ["O", 0.5633, 0.432, 0.828], ["Al", 0.3171, 0.4224, 0.3699], ["O", 0.1475, 0.6783, 0.2832], ["Ca", 0.6844, 0.7371, 0.0597], ["O", 0.1717, 0.4073, 0.3835], ["O", 0.5037, 0.3012, 0.098], ["Ca", 0.6192, 0.9244, 0.5372], ["O", 0.5903, 0.68, 0.9006], ["O", 0.512, 0.7734, 0.4899], ["O", 0.5761, 0.9055, 0.0115], ["Ca", 0.4441, 0.5855, 0.5239], ["O", 0.1358, 0.3243, 0.7538], ["Ca", 0.9664, 0.3053, 0.7057], ["O", 0.932, 0.1424, 0.8044], ["O", 0.8813, 0.4383, 0.6114], ["Al", 0.5664, 0.0511, 0.2478], ["O", 0.7337, 0.0812, 0.9239], ["Ca", 0.6984, 0.4391, 0.6438], ["O", 0.9727, 0.2795, 0.2675], ["O", 0.5781, 0.1894, 0.3039], ["O", 0.12, 0.0717, 0.4031], ["O", 0.1473, 0.565, 0.9395], ["O", 0.279, 0.1634, 0.5653], ["O", 0.8349, 0.3746, 0.1121], ["O", 0.4857, 0.6938, 0.1118], ["O", 0.9982, 0.9307, 0.8346], ["Al", 0.6469, 0.5472, 0.8804], ["Al", 0.8685, 0.8226, 0.564], ["Ca", 0.1711, 0.8527, 0.5816], ["Al", 0.8449, 0.1777, 0.9203], ["O", 0.2463, 0.5132, 0.1345], ["Al", 0.817, 0.423, 0.9757], ["O", 0.6005, 0.3242, 0.533], ["O", 0.402, 0.5575, 0.9335], ["Ca", 0.2679, 0.6458, 0.8107], ["O", 0.3593, 0.5598, 0.3345], ["O", 0.914, 0.547, 0.3305], ["Ca", 0.1491, 0.9752, 0.2289], ["Ca", 0.1522, 0.2311, 0.301], ["Al", 0.6942, 0.9868, 0.0325], ["O", 0.2815, 0.7156, 0.4907], ["O", 0.7803, 0.7156, 0.5994], ["Ca", 0.9676, 0.7289, 0.274], ["O", 0.0793, 0.0315, 0.6288], ["O", 0.632, 0.5395, 0.485]]}, "structure_after_r2scan": {"lattice_angstrom": [[12.214, 0.088, 0.049], [0.088, 12.098, -0.025], [0.049, -0.025, 11.902]], "sites_fractional": [["O", 0.7184, 0.7004, 0.2404], ["O", 0.3636, 0.781, 0.9229], ["O", 0.3704, 0.3209, 0.2663], ["O", 0.6978, 0.0529, 0.1586], ["O", 0.0701, 0.381, 0.0782], ["O", 0.9292, 0.4854, 0.8971], ["O", 0.7915, 0.8857, 0.9854], ["Ca", 0.7813, 0.2183, 0.2469], ["Ca", 0.928, 0.3862, 0.4327], ["Ca", 0.1163, 0.1935, 0.9987], ["O", 0.5654, 0.4307, 0.2881], ["O", 0.8075, 0.1044, 0.3843], ["O", 0.3606, 0.7957, 0.3088], ["O", 0.7829, 0.3132, 0.8882], ["Al", 0.2742, 0.6794, 0.3443], ["O", 0.878, 0.8195, 0.4148], ["Ca", 0.652, 0.1561, 0.4703], ["Al", 0.4568, 0.6816, 0.9705], ["Ca", 0.8876, 0.6123, 0.6995], ["Ca", 0.8016, 0.9411, 0.2879], ["O", 0.253, 0.3269, 0.9635], ["Ca", 0.5519, 0.7707, 0.2886], ["Ca", 0.756, 0.5091, 0.2202], ["Al", 0.0096, 0.5964, 0.944], ["Ca", 0.4381, 0.2731, 0.6063], ["Ca", 0.5904, 0.2695, 0.9298], ["Al", 0.3198, 0.1005, 0.8316], ["Ca", 0.3943, 0.9033, 0.0998], ["O", 0.3734, 0.2276, 0.7945], ["Al", 0.2665, 0.3287, 0.8164], ["Al", 0.3821, 0.8168, 0.4569], ["Al", 0.0493, 0.0587, 0.7765], ["Ca", 0.9702, 0.8529, 0.0216], ["O", 0.1725, 0.0916, 0.8473], ["Ca", 0.772, 0.6519, 0.425], ["Ca", 0.4911, 0.9128, 0.8509], ["Al", 0.0364, 0.8038, 0.7655], ["O", 0.1769, 0.8709, 0.0666], ["O", 0.0625, 0.2323, 0.5147], ["O", 0.3275, 0.9331, 0.5174], ["Ca", 0.0837, 0.5036, 0.2462], ["O", 0.7591, 0.3687, 0.3681], ["Al", 0.9567, 0.3115, 0.1264], ["O", 0.9293, 0.1952, 0.0385], ["O", 0.1768, 0.791, 0.7478], ["Al", 0.5132, 0.3033, 0.2394], ["Ca", 0.7819, 0.947, 0.7902], ["O", 0.8172, 0.9643, 0.6008], ["O", 0.7143, 0.5298, 0.0018], ["Ca", 0.1918, 0.6913, 0.0915], ["Al", 0.3759, 0.042, 0.5955], ["O", 0.3274, 0.4381, 0.7467], ["Al", 0.1502, 0.1153, 0.5355], ["Al", 0.1873, 0.4451, 0.0193], ["O", 0.3597, 0.4038, 0.5023], ["O", 0.623, 0.8859, 0.7309], ["O", 0.612, 0.9502, 0.3466], ["O", 0.9607, 0.9022, 0.1976], ["Ca", 0.3539, 0.1789, 0.1081], ["O", 0.9773, 0.7023, 0.8473], ["O", 0.5096, 0.0863, 0.5699], ["Al", 0.443, 0.4989, 0.8017], ["Ca", 0.1887, 0.3594, 0.5715], ["O", 0.1795, 0.1358, 0.1571], ["O", 0.002, 0.6597, 0.0773], ["O", 0.987, 0.791, 0.6291], ["Ca", 0.9384, 0.0692, 0.4955], ["Ca", 0.2256, 0.9064, 0.8942], ["Al", 0.6321, 0.4125, 0.4205], ["Ca", 0.4249, 0.5055, 0.1479], ["O", 0.4515, 0.6091, 0.7071], ["O", 0.3597, 0.9982, 0.7359], ["O", 0.3634, 0.0423, 0.9579], ["O", 0.7265, 0.5726, 0.7607], ["Ca", 0.6118, 0.7061, 0.6852], ["O", 0.4456, 0.0456, 0.1949], ["O", 0.5698, 0.4326, 0.8272], ["Al", 0.3141, 0.418, 0.3635], ["O", 0.1474, 0.685, 0.2813], ["Ca", 0.6826, 0.7416, 0.0503], ["O", 0.1706, 0.4023, 0.3771], ["O", 0.515, 0.2998, 0.0918], ["Ca", 0.6181, 0.9216, 0.5461], ["O", 0.5819, 0.6826, 0.8959], ["O", 0.514, 0.7689, 0.4899], ["O", 0.5748, 0.9088, 0.0224], ["Ca", 0.441, 0.5767, 0.5191], ["O", 0.1398, 0.3213, 0.7518], ["Ca", 0.9634, 0.3409, 0.7586], ["O", 0.937, 0.1492, 0.8091], ["O", 0.8891, 0.4388, 0.619], ["Al", 0.5755, 0.0533, 0.2473], ["O", 0.7236, 0.0971, 0.9239], ["Ca", 0.7042, 0.4298, 0.6498], ["O", 0.9677, 0.2842, 0.2672], ["O", 0.5882, 0.1937, 0.2993], ["O", 0.1193, 0.0405, 0.4115], ["O", 0.1502, 0.5579, 0.9278], ["O", 0.2836, 0.1577, 0.5683], ["O", 0.8345, 0.3838, 0.1083], ["O", 0.4845, 0.6919, 0.1138], ["O", 0.0088, 0.93, 0.836], ["Al", 0.6461, 0.5527, 0.8764], ["Al", 0.8658, 0.8327, 0.5592], ["Ca", 0.1624, 0.8542, 0.5631], ["Al", 0.8431, 0.1809, 0.921], ["O", 0.2433, 0.5132, 0.1319], ["Al", 0.8179, 0.4312, 0.9708], ["O", 0.6013, 0.3214, 0.5346], ["O", 0.4022, 0.5522, 0.936], ["Ca", 0.2735, 0.6443, 0.7976], ["O", 0.3535, 0.5569, 0.3319], ["O", 0.9131, 0.5525, 0.3307], ["Ca", 0.1278, 0.968, 0.2257], ["Ca", 0.1333, 0.2224, 0.3162], ["Al", 0.6945, 0.9886, 0.0264], ["O", 0.2822, 0.7128, 0.4915], ["O", 0.7745, 0.7296, 0.5965], ["Ca", 0.9628, 0.7289, 0.2668], ["O", 0.0843, 0.0311, 0.6364], ["O", 0.634, 0.5386, 0.4957]]}, "run_times": ["r²SCAN and HSE06 on the channel in our DFT code, 2 runs (3 to 12 atoms): 17 to 235 s each on 16 vCPUs (AMD EPYC, Intel Xeon).", "melt and quench of the film with PET-MAD, 16 runs (177 atoms): 2,945 to 3,987 s each on 4 vCPUs (AMD EPYC).", "relaxation of the sheet on the film with PET-MAD and D3, 16 runs (213 atoms): 524 to 851 s each on 4 vCPUs (AMD EPYC, Intel Xeon).", "r²SCAN+rVV10 relaxation of the stack in our DFT code, 15 runs (213 atoms): 108 to 261 s each on 16 vCPUs (AMD EPYC, Intel Xeon).", "melt, quench and vibrations of the glass with PET-MAD, on its energy's gradient, 6 runs (121 atoms): 2,101 to 5,324 s each on 4 vCPUs (AMD EPYC, Intel Xeon).", "r²SCAN relaxation of the glass in our DFT code, 6 runs (121 atoms): 118 to 195 s each on 16 vCPUs (AMD EPYC, Intel Xeon).", "levels of the glass in our DFT code, once with HSE06 and twice with dielectric-dependent PBE0, 6 runs (121 atoms): 244 to 466 s each on 16 vCPUs (AMD EPYC, Intel Xeon).", "r²SCAN+rVV10 relaxation of the stack in our DFT code, with no result as it stopped with an error, 2 runs: 230 to 314 s each on 16 vCPUs (AMD EPYC)."]}